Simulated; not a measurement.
{"formula": "NbRhIrGa", "space_group": "I-4m2", "property": "orbital make-up of the electronic states", "method": {"name": "r²SCAN, with Löwdin's projections of the states", "program": "our DFT code", "known_error": "In our tests on 61 crystals, our DFT code and VASP agreed within 0.05 eV on a centre and 1 point on a share nine times in ten, but another choice of orbitals often changes a share by 10 to 60% of itself, and typically moves a centre by 0.1 eV, or by 0.3 for an early metal's d and 0.7 for a metal's p."}, "notes": ["Our DFT code projects the states on free atoms' orbitals, made orthogonal by Löwdin's method, and our own script averages over energy, so counts and shares are approximate.", "A shell's centre is the mean energy of the middle 80% of its filled states, over all its element's atoms, and its marks are the means around their 10% and 90% points. Its count includes its share of the bonds, so a formally empty shell has one too.", "Energies are from the Fermi level, and states are counted down to −12 eV, or −17 for Nb 4d, Ga 4s and Ga 4p. A shell may have gaps between its marks, so its centre is a mean and needn't be a level. Weight in a distant band can pull a mark far out, and the centre too.", "Densities of states are of both spins, and are converged to about 5%, except beside narrow peaks and in dips. Those at the Fermi level are averaged over about 0.1 eV, so beside a steep edge they take in its tail.", "The rest of the states lies in shells that aren't named, such as most elements' outer s, or in no orbital, as between the atoms. Most metals' empty p shells aren't projected on, so their neighbours' counts and shares take in part of that weight.", "These states are calculated without spin–orbit coupling, which would split Ir 5d."], "values": {"filled_shells": {"Nb 4d": {"electrons_per_atom": 4.1, "centre_eV": -3.71, "lower_mark_eV": -6.5, "upper_mark_eV": -1.2}, "Rh 4d": {"electrons_per_atom": 8.3, "centre_eV": -3.33, "lower_mark_eV": -5.5, "upper_mark_eV": -1.5}, "Ir 5d": {"electrons_per_atom": 7.9, "centre_eV": -3.62, "lower_mark_eV": -5.6, "upper_mark_eV": -1.6}, "Ga 4s": {"electrons_per_atom": 1.1, "centre_eV": -8.0, "lower_mark_eV": -9.6, "upper_mark_eV": -2.6}, "Ga 4p": {"electrons_per_atom": 2.3, "centre_eV": -4.28, "lower_mark_eV": -6.7, "upper_mark_eV": -1.2}}, "states_at_the_fermi_level_per_eV_per_atom": 0.27, "mean_states_per_eV_per_atom_in_ranges_from_the_fermi_level": {"−1.5 to 0 eV": 0.4, "−0.3 to 0 eV": 0.19, "0 to 0.3 eV": 0.49, "0 to 1.5 eV": 0.85}, "shares_at_the_fermi_level_percent": {"Nb 4d": 42, "Rh 4d": 25, "Ir 5d": 18, "Ga 4p": 10, "the rest": 4}, "states_at_the_fermi_level_per_eV_per_atom_of_its_element": {"Nb 4d": 0.45, "Rh 4d": 0.27, "Ir 5d": 0.19, "Ga 4s": 0.005, "Ga 4p": 0.11}}, "structure": {"cell": {"a": 4.014, "c": 7.38}, "sites": [["Nb", "2a", 0, 0, 0], ["Rh", "2c", 0, 0.5, 0.25], ["Ir", "2d", 0, 0.5, 0.75], ["Ga", "2b", 0, 0, 0.5]], "relaxed_in": "r²SCAN", "starting_structure": "a calculated one from the Alexandria database"}, "ground_state": {"method": "r²SCAN", "program": "our DFT code", "energy_above_hull_meV_per_atom": 11, "magnetic_order": "none"}, "notes_on_the_results": {"notes": ["Within 1.5 eV of the Fermi level the density of states, per eV and atom and averaged over about 0.1 eV, is highest (1.52) at +1.10 eV. It stays above half of that from +0.78 to +1.38 eV. Within 1.5 eV of the Fermi level it is lowest (0.18) at −0.15 eV."]}, "run_times": {"this_property": ["Our DFT code, r²SCAN single point with density of states (4 atoms, 10×10×10 k-mesh, 19×19×19 k-mesh for the density of states): 43 s on 4 vCPUs (AMD EPYC)."]}}